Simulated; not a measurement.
{"formula": "AlN", "space_group": "P6_3mc", "property": "relaxed structure and ground state", "method": {"name": "r²SCAN+rVV10", "program": "dft", "in_general": "The crystal is relaxed with density functional theory in a plane-wave PAW code, using r²SCAN+rVV10, with spin. That is r²SCAN, a meta-GGA functional, with the nonlocal rVV10 term for dispersion forces. DFT starts from a learned potential's guess (PET-MAD or PET-OMat) where that lies near the starting structure, and from the starting structure too where the guess goes far. A few collinear magnetic orders are tried wherever a moment survives, and the relaxation keeps the starting symmetry unless such an order lowers it. All this is at 0 K, for perfectly ordered crystals, without zero-point energy, spin–orbit coupling or a Hubbard U."}, "structure": {"cell": {"a": 3.103, "c": 4.972}, "sites": [["Al", "2b", "1/3", "2/3", 0], ["N", "2b", "1/3", "2/3", 0.3817]], "relaxed_in": "r²SCAN+rVV10", "starting_structure": "a measured one from the Crystallography Open Database", "before_relaxation": {"space_group": "P6_3mc", "cell": {"a": 3.111, "c": 4.978}, "sites": [["Al", "2b", "1/3", "2/3", 0], ["N", "2b", "1/3", "2/3", 0.385]]}}, "values": {"volume_Å3_per_atom": 10.37, "density_g_per_cm3": 3.28, "formation_energy_eV_per_atom": -1.678, "cohesive_energy_eV_per_atom": 5.95, "band_gap_eV": 4.87, "least_direct_gap_eV": 4.87, "magnetic_order": "none"}, "measured": ["Measured at an unlisted temperature: a = 3.111 Å and c = 4.978 Å (Wyckoff, Crystal Structures, volume 1, 1963; COD 9008860). The relaxed volume is 0.6% smaller. In the measured cell, the relaxed fractional coordinates put every atom within 0.01 Å of its measured place."], "notes_on_the_results": {"notes": ["Relaxed AlN: space group P6_3mc, 4 atoms in the primitive cell, 10.37 Å³ per atom, 3.28 g/cm³", "Neighbours: Al has 4 N (3 at 1.89 and 1 at 1.90 Å) [AlN₄ tetrahedron]. N has 4 Al (3 at 1.89 and 1 at 1.90 Å). The shortest Al–Al distance is 3.06 Å.", "Formation energy: −1.678 eV per atom, from fcc Al (space group Fm-3m) and N₂ molecules.", "Magnetism: no moments survive from a start with parallel spins.", "Band gap (r²SCAN+rVV10): 4.87 eV, direct, at Γ."]}, "run_times": {"this_calculation": ["r²SCAN+rVV10 single point, 2 runs (4 atoms): 3 s (1,152 k-points) and 8 s (320 k-points, spin-polarised) on 4 vCPUs (Intel Xeon).", "r²SCAN+rVV10 relaxation (4 atoms, 320 k-points, 4 steps): 9 s on 4 vCPUs (Intel Xeon).", "r²SCAN+rVV10 single point with band energies, 2 runs (4 atoms, 320 k-points): 3 s (bands at 3 k-points) and 4 s (bands at 129 k-points) on 4 vCPUs (Intel Xeon).", "Together these used 1.8 vCPU-minutes."]}}